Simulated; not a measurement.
{"step": "BH2OC(CF3)(CHC(CF3)(O))* → BHOC(CF3)(CHC(CF3)(O))* + H*", "face": "Ir(100)", "about": "Part of a network of reactions for the thermal atomic layer deposition of Ir on itself. The slab was cut from the crystal at rev-vdW-DF2's lattice (a = 3.859 Å), and is 7.7 Å thick, with its lowest 60% of atoms held. In rev-vdW-DF2 its surface energy is 22% above that of the lowest face that was tried, (111). In rev-vdW-DF2's tests of this slab with Cl, CO and an adatom, a finer k-mesh than the energies' moved an energy of adsorption by up to 0.009 eV (0.5%), a wider cell (where the site was the same) by 0.02 eV (0.9%), and more held layers by 0.06 eV (3.3%), where the percentages are of those energies' mean size. This face is as it was cut. A real clean Ir(100) takes on a denser, nearly hexagonal top layer, which many adsorbates undo, and which wasn't calculated.", "method": "Plane-wave PAW DFT in our DFT code. rev-vdW-DF2 made the structures and vibrations, from starts that learned potentials proposed, and r²SCAN+rVV10, optB88-vdW and RPBE are single points on those structures. optB88-vdW is close kin to rev-vdW-DF2, so their agreement shows little, and RPBE has no dispersion, so it binds large fragments too weakly. A star marks what is adsorbed. Each fragment is alone in its cell on a clean face, where a film that grows is crowded and rough. Energies are electronic, with no zero-point energy unless they say so. The slab is Ir125, with its lowest 75 atoms held, in a cell of 1.86 nm² by 25 Å, with a dipole correction. Its k-mesh is 2×2 shifted for structures and 3×3 shifted for energies, which are extrapolated from a Gaussian smearing of 0.2 eV. Each energy had a search for lower electronic states. rev-vdW-DF2's also tested for a magnet, and the other methods have spin only where it found one. Wavenumbers are with the slab held still, so by the reduced mass the stretch of a bond to one of its atoms is too low, by up to about half where that atom is much the lighter. Reactants and products are each at their lowest found, and apart, from runs that aren't among those timed here. Free molecules and solids were relaxed in rev-vdW-DF2 too, in cells and meshes of their own, and each method has one cutoff for them and the slab. Atoms count as bonded within 1.22 times the sum of their covalent radii plus 0.1 Å, and hollows of different stacking aren't told apart.", "search": "The learned potential PET-MAD began 18 scans and 40 guesses with the bonds half made, and refined the lowest, which it also tried at 24 other places. Another learned potential climbed from 32 copies of the lowest tops. DFT tried 1 of the lowest paths, and a lower one may exist. Moves between sites and conformers are taken to be faster than the step. One calculator jumped between all these structures, which is the likely cause of any warning on its trajectory's energy.", "known_errors": ["Against 15 barriers of small molecules on Ru, Rh, Ir and NiAl, derived from measurements (three are those of functionals that match molecular beams, one of them RPBE), the mean absolute error was 0.41 eV (46% of the mean size) in rev-vdW-DF2, 0.50 (55%) in r²SCAN+rVV10, 0.35 (39%) in optB88-vdW and 0.16 (18%) in RPBE. On average rev-vdW-DF2 put the 7 from the gas 0.56 eV (77%) too low, the 5 splittings on the surface 0.29 eV (31%) too low and the 3 recombinations 0.28 eV (22%) too high. In rev-vdW-DF2, 29 differences between them of over 0.2 eV (0.87 on average) were 58% off, and 86% had the right sign. So rev-vdW-DF2 missed our pass mark (0.2 eV and 25%, with differences under 50% off and 85% right in sign). RPBE met it. Trends between faces are barely tested. No measured case had a halogen, a precursor or a large ligand, or was on Mo or a silicide.", "A random 162 steps were searched again on PET-MAD alone, about three times as hard and from another seed. In rev-vdW-DF2 its top was over 0.1 eV lower (about 14% of a typical barrier) in 24, and that much higher in 11. Only 10 of the lower ones were converged saddles that lead to the products, and those were at most 0.5 eV lower.", "As a test of the program alone, VASP made r²SCAN+rVV10 single points on the same structures for 1099 steps of smaller fragments without spin. Its barriers differed from our DFT code's by a mean 0.004 eV (0.6% of their mean size), and by at most 0.03."], "outcome": "The top is a saddle that was converged on DFT's forces, with a negative curvature along its mode. DFT relaxations from its two sides gave the structures before and after it. Those could stop at 0.05 eV/Å, so either may be a shelf and no true minimum.", "top_above_the_reactants_eV": {"rev-vdW-DF2": 0.01, "r²SCAN+rVV10": 0.0, "optB88-vdW": 0.02, "RPBE": 0.02, "range": "0.02 eV, of values near zero (0.02 eV without RPBE)"}, "top_above_the_free_molecule_eV": {"rev-vdW-DF2": -1.79, "r²SCAN+rVV10": -2.46, "optB88-vdW": -1.69, "RPBE": 0.48, "range": "2.94 eV, 183% of their mean size (0.77 eV without RPBE)", "signs": "differ, but only by RPBE's"}, "reaction_energy_eV": {"rev-vdW-DF2": -1.41, "r²SCAN+rVV10": -1.53, "optB88-vdW": -1.46, "RPBE": -1.54, "range": "0.13 eV, 9% of their mean size (0.12 eV without RPBE)", "signs": "agree"}, "rates": {"about": "By transition-state theory, at kT/h over the highest in free energy of the top and the two sides, with no tunnelling, diffusion or count of equivalent paths. Where two fragments meet, a constant is per site, and is to be multiplied by both coverages. The adsorbate's atoms vibrate harmonically on a rigid slab, with imaginary modes and those under 50 cm⁻¹ raised to that, which understates the entropy of what is loosely bound.", "°C": [200, 300, 400], "forward": "In every method its free energy only falls, so it's at the theory's ceiling of kT/h, about 1e13 per s.", "backward": {"rev-vdW-DF2_zero_point_change_to_the_top_eV": -0.1, "rev-vdW-DF2_prefactor_over_the_top_at_300_°C_per_s": "4.1e+12", "log10_rate_constant_per_s": {"rev-vdW-DF2": [-1.9, 0.7, 2.6], "r²SCAN+rVV10": [-3.2, -0.3, 1.7], "optB88-vdW": [-2.5, 0.3, 2.2], "RPBE": [-3.4, -0.5, 1.6], "range": [1.5, 1.2, 1.0], "range_without_RPBE": [1.3, 1.0, 0.9]}}, "from_the_gas": {"about": "Of an ideal gas that is trapped at every collision, and then either leaves or takes this step, on 15 sites a nm².", "collisions_per_site_and_s_at_10_Pa": [5400.0, 4900.0, 4600.0], "log10_chance_per_collision": {"rev-vdW-DF2": [0.0, 0.0, 0.0], "r²SCAN+rVV10": [0.0, 0.0, 0.0], "optB88-vdW": [0.0, 0.0, 0.0], "RPBE": [-9.7, -9.0, -8.4], "range": [9.7, 9.0, 8.4], "range_without_RPBE": [0.0, 0.0, 0.0]}}}, "in_rev-vdW-DF2": {"apart": {"BH2OC(CF3)(CHC(CF3)(O))*": "B to 2 Ir; H to 1 Ir; O to 1 Ir; C to 1 Ir (×3); O to 2 Ir", "BHOC(CF3)(CHC(CF3)(O))*": "B to 1 Ir; C to 1 Ir (×3); O to 1 Ir", "H*": "H to 2 Ir"}, "along_the_path": {"before": {"eV_against_the_top_on_the_structures_mesh": -0.01, "parting_B1–H2_Å": 1.45, "bonded": "B to 2 Ir; H to 1 Ir; O to 1 Ir; C to 1 Ir (×3); O to 2 Ir"}, "top": {"eV_against_the_top_on_the_structures_mesh": 0.0, "parting_B1–H2_Å": 1.63, "bonded": "B to 2 Ir; H to 1 Ir; O to 1 Ir; C to 1 Ir (×3); O to 2 Ir"}, "after": {"eV_against_the_top_on_the_structures_mesh": -1.1, "parting_B1–H2_Å": 3.22, "bonded": "B to 1 Ir; H to 2 Ir; C to 1 Ir (×3); O to 2 Ir"}}, "at_the_top": {"bonds_to_the_slab_Å": {"B1–Ir(s)": [2.2, 2.28], "H2–Ir(s)": [1.69], "O4–Ir(s)": [2.19], "C5–Ir(s)": [2.13], "C6–Ir(s)": [2.11], "C8–Ir(s)": [2.1], "O9–Ir(s)": [2.18, 2.27]}, "own_bonds_Å": {"B1–H3": 1.2, "B1–O4": 1.47, "O4–C5": 1.47, "C5–C6": 1.57, "C6–C8": 1.53, "C8–O9": 1.46, "C8–C10": 1.55, "C10–F11": 1.35, "C10–F12": 1.35, "C10–F13": 1.36, "C5–C14": 1.54, "C14–F15": 1.35, "C14–F16": 1.35, "C14–F17": 1.36}, "bader_charge_e": -0.93, "bader_charges_e": {"B1": 1.38, "O4": -1.15, "C5": 0.33, "C6": -0.11, "C8": 0.34, "O9": -0.86, "C10": 1.76, "F11": -0.63, "F12": -0.64, "F13": -0.61, "C14": 1.76, "F15": -0.64, "F16": -0.64, "F17": -0.61}, "work_function_eV": {"clean": 5.81, "with_it": 5.94}, "d_band_centre_of_the_bonded_atoms_when_clean_eV": -2.03, "largest_move_of_a_slab_atom_Å": 0.17, "wavenumbers_cm-1": "355i 47 63 66 69 74 88 137 169 182 207 232 245 264 307 316 356 380 386 433 439 473 484 507 530 535 544 582 627 679 689 713 736 769 822 845 866 917 961 993 1014 1070 1087 1108 1113 1166 1173 1259 1746 2567 2961", "structure_Å": "B1 0.00 0.00 1.86; H2 -1.30 -0.94 1.57; H3 -0.28 0.75 2.75; O4 1.29 -0.67 2.09; C5 1.88 -2.01 1.94; C6 3.44 -2.06 1.91; H7 3.80 -2.83 2.61; C8 4.41 -0.87 1.82; O9 5.81 -1.27 1.63; C10 4.46 0.04 3.07; F11 3.28 0.66 3.29; F12 5.41 1.00 2.98; F13 4.73 -0.71 4.17; C14 1.35 -2.80 3.15; F15 -0.01 -2.80 3.20; F16 1.77 -4.09 3.12; F17 1.78 -2.26 4.31; Ir(s) -1.52 -0.02 0.16; Ir(s) 1.24 0.11 0.05; Ir(s) 1.20 -2.74 0.05; Ir(s) 3.84 -2.76 -0.04; Ir(s) 3.91 0.03 -0.01; Ir(s) 6.58 -2.75 0.08; Ir(s) 6.61 0.02 0.07"}}, "notes": ["Whatever has over nine atoms other than H is in a wider cell than the rest. Each energy is taken against its own cell's clean slab.", "In RPBE the reactant lies above the free molecule at this structure, so that method's rates here mean little.", "No barrier was sought between the gas and its adsorbed state."], "run_times": ["a search for a fragment's poses with the learned potential PET-MAD (142 atoms): 2,451 s on 16 vCPUs (Intel Xeon).", "a search for a step's saddles with the learned potential PET-MAD (142 atoms): 4,049 s on 16 vCPUs (Intel Xeon).", "rev-vdW-DF2 search for a saddle and its ends in our DFT code, with the learned potential PET-MAD choosing the steps (142 atoms): 2,012 s on 16 vCPUs (Intel Xeon).", "rev-vdW-DF2 relaxation of a slab in our DFT code (125 atoms): 186 s on 16 vCPUs (Intel Xeon).", "a run of our DFT code that needed more memory, 2 runs (125 to 142 atoms): 313 to 450 s each on 16 vCPUs (AMD EPYC, Intel Xeon).", "rev-vdW-DF2 single point on a slab in our DFT code, with a search for lower electronic states, 2 runs (125 to 142 atoms): 446 to 863 s each on 32 vCPUs (AMD EPYC, Intel Xeon).", "r²SCAN+rVV10 single point on a slab in our DFT code, with a search for lower electronic states, 2 runs (125 to 142 atoms): 405 to 782 s each on 16 vCPUs (AMD EPYC, Intel Xeon).", "optB88-vdW single point on a slab in our DFT code, with a search for lower electronic states, 2 runs (125 to 142 atoms): 155 to 367 s each on 16 vCPUs (AMD EPYC, Intel Xeon).", "RPBE single point on a slab in our DFT code, with a search for lower electronic states, 2 runs (125 to 142 atoms): 175 to 231 s each on 16 vCPUs (Intel Xeon).", "rev-vdW-DF2 single point on a slab in our DFT code, with a search for lower electronic states (125 atoms): 291 s on 16 vCPUs (Intel Xeon).", "searches for saddles and their ends with a learned potential, and not DFT (142 atoms): 23 s on one shared H100.", "rev-vdW-DF2 force constants of an adsorbate by finite differences in our DFT code, 3 runs (142 atoms): 2,018 to 2,269 s each on 16 vCPUs (AMD EPYC, Intel Xeon)."]}